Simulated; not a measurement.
{"title": "Selective deposition: the packing of a layer of CF₃C₂H₄SH [3,3,3-trifluoropropanethiol] on bare W(110)", "series": [{"series": "Selective deposition: a layer of CF₃C₂H₄SH [3,3,3-trifluoropropanethiol] on each surface", "what_changes": "the surface"}, {"series": "Selective deposition: a layer of each inhibitor on bare W(110)", "what_changes": "the inhibitor"}], "layer": "a layer of C₃H₄SF₃ from CF₃C₂H₄SH, held by S–W bonds", "equation": "CF₃C₂H₄SH → C₃H₄SF₃* + ½ H₂", "notation": "A star marks what is bound to the surface.", "method": {"slab": "The slab was cut from the bulk crystal, with 4 atomic layers. The lowest 2 are held at the bulk's places. Its pattern was then repeated in a wider cell. For this record DFT relaxed all but the 42 held atoms of the slab's 84 (W₈₄), in a periodic cell of 12.94 by 12.94 Å at 118° (1.48 nm²) that is 25 Å high.", "dft": "Plane-wave PAW DFT, with a cutoff of 570 eV (around which the plane waves fade out), a 2×2 mesh of k-points shifted from Γ by 0.5 and 0.5 of a step, Gaussian smearing of 0.2 eV and a dipole correction. Each gas is one molecule in a box, at the same cutoff. Structures were converged on r²SCAN+rVV10's own forces, nearly always to 0.04 eV/Å, and to 0.1 unless a doubt says otherwise, by our optimiser, in which a learned potential only chooses the next point. Each energy is then a single point with a search for lower electronic states, magnetic ones included. The values in optB88-vdW, rev-vdW-DF2 and RPBE are such single points on r²SCAN+rVV10's structures, and not those methods' own minima or saddles. RPBE has no dispersion term, so can put a state that dispersion binds, as it does a large adsorbed molecule, far too high.", "form": "Its form is the product of a first reaction on the clean face: scission of its S–H bond. Our rule on r²SCAN+rVV10's rates picked it as the likeliest to last, of the forms that were calculated. The hydrogen that it leaves on the face is taken to go as H₂, with no barrier calculated. The fragment may well go on to lose more, which this layer leaves out.", "search": "Molecules were added one at a time, from 981 starts in all, which the potential PET-MAD (PET-MAD-S 1.6, learned from r²SCAN without spin), with D3(BJ) added, relaxed and ranked. The molecules could change their sites, and evenly spaced starts were tried too. The best were also annealed from 450 K with a second learned potential. At each listed coverage DFT took a few steps from the best few of each search, and relaxed the lowest. A lower packing may exist.", "lower_forms": "In r²SCAN+rVV10, the search for a precursor's reactions on this layer found the layer with a hole 0.50 eV lower. In r²SCAN+rVV10, a start from the packing of an inhibitor with other tails found the cell with 2 molecules 0.07 eV lower, the cell with 3 molecules 0.06 eV lower, the cell with 4 molecules 0.18 eV lower, the cell with 6 molecules 0.12 eV lower and the cell with 9 molecules 0.12 eV lower. DFT relaxed each such form, in which molecules or protons have moved, and perhaps some of the face's own atoms and bonds. The energies below are the lowest forms', but the structures, their other properties and the run times are the first search's. The energy of taking one molecule from the full layer, or of filling its hole, doesn't use that other inhibitor's packing. RPBE wasn't run on all those forms, so some energies lack it."}, "known_errors": ["This method's transition states missed our check against measurements: r²SCAN+rVV10 put 18 of 19, mostly of small molecules on silicon and metals, lower against the gas than experiments do, and was off by 0.38 eV on average (76% of their mean size, or 3.7 decades in a rate at 250 °C), and rev-vdW-DF2 by 0.30 eV (59%). A second check judged r²SCAN+rVV10's mean errors by pass marks that we fixed beforehand. Its measurements are mostly of small molecules, and its desorptions mostly of weakly bound ones, near 200 K. The 55 free-energy barriers to desorption from metals were 22% off, mostly too high, which passes, but is no better than guessing one value for all (rev-vdW-DF2 was 30% off, mostly too low, and misses). Without Au and Ag r²SCAN+rVV10's error is 32%, which would miss. The 31 on bare oxides and graphite were 18% off, which passes (rev-vdW-DF2 was 29% off, and misses). The 20 prefactors of desorption were 1.5 decades off, mostly too high, which only just passes, but is no better than guessing one value for all. The 16 free-energy barriers to a first reaction on metals were 26% off, mostly too low, which misses (rev-vdW-DF2 was 26% off, mostly too low, and misses). The 14 free-energy barriers to a layer's decomposition on metals were 51% off, mostly too high, which misses, and is no better than guessing one value for all (rev-vdW-DF2 was 50% off, and misses). The worst was four times too high, in a perfect layer that left its fragments no free site, and 3 more layers gave no value. The 10 chances that a precursor reacts at a collision were 4.2 decades off, too high in 8, which misses, and is no better than guessing one value for all (rev-vdW-DF2 was 4.0 decades off, too high in 8, and misses). About half of those references are our estimates from the dose that saturates a face, whereas the calculation is for its best site. The 12 chances that H₂ or CH₄ reacts at a collision with a metal were 1.6 decades off, too high in 12, which passes (rev-vdW-DF2 was 1.0 decades off, too high in 10, and passes). The 43 full layers' densities were 27% off, which misses. On metals the outcome was right for 42 of 43 molecules that react on heating, and 18 of 27 that leave whole, which misses. Another 5 of its slowest cases hadn't ended. No rate was checked for a precursor of Mo, Ru or Hf, on a native oxide, or for any precursor on a layer.", "Of 30 random early layers that were searched again, twice as hard and from another seed, 28 (nine on conductors) were compared in r²SCAN+rVV10, as the other two had since been given another form. The full layer's count changed in 10 (36%), by one molecule in seven and by two in three, so its density is rough. At the same coverage the mean energy of adding moved by 0.05 eV on average (4% of its mean size), either way. The first molecule's moved by over 0.1 eV in five, and by 0.69 eV (32%) at most.", "Every molecule takes one form, that of the first on the clean face, and counts only if it lies about as close to the face as that. Later reactions, such as further bonds to the face or cross-links, are left out, as are the barriers to adding each molecule. The cell holds a whole number of molecules, so the density comes in steps of 0.67 per nm². A real layer has disorder and gaps that so small a cell can't show.", "Energies are electronic ones, extrapolated to no smearing, with no zero-point, thermal or entropy terms and no spin–orbit coupling. They hold for this slab and coverage, and the slab's size wasn't varied for this case.", "These are calculated steps on ideal slabs, and no forecast of whether or where a film grows, even where the methods agree. A rule that we built on such steps called 22 of 50 published cases of selective deposition rightly (44%), where always saying “no selectivity” gets 25."], "doubts": ["Some of these results are doubtful; see the notes after them."], "coverages": {"about": "An energy of adding is the equation's, for each molecule that was added since the row before, and is negative where that is favourable. Heights are those of each molecule's top atom above the clean face's four highest heavy atoms. The hidden share and the widest opening (a circle's diameter) are of the molecules' van der Waals spheres, seen from straight above. The spacing is the mean distance to the nearest molecule's foot. Charges are Bader's, for each molecule's largest fragment. All but the energies are r²SCAN+rVV10's.", "in_order": [{"molecules": 0, "per_nm2": 0.0, "dipole_e_Å": 0.07, "work_function_eV": 4.96}, {"molecules": 1, "per_nm2": 0.7, "energy_of_adding_eV": {"r²SCAN+rVV10": -2.66, "rev-vdW-DF2": -2.43, "optB88-vdW": -2.4, "RPBE": -1.63}, "bonds_to_the_face": {"S–W": {"for_each_molecule": 3.0, "mean_Å": 2.43}}, "heights_Å": [6.0], "spacing_Å": 12.9, "hidden_share": 0.17, "widest_opening_Å": 9.4, "charge_e": -0.63, "dipole_e_Å": 0.13, "work_function_eV": 4.89}, {"molecules": 2, "per_nm2": 1.3, "bonds_to_the_face": {"S–W": {"for_each_molecule": 3.0, "mean_Å": 2.43}}, "heights_Å": [6.1, 6.2], "spacing_Å": 5.9, "hidden_share": 0.34, "widest_opening_Å": 7.7, "charge_e": -0.64, "dipole_e_Å": 0.2, "work_function_eV": 4.79}, {"molecules": 3, "per_nm2": 2.0, "bonds_to_the_face": {"S–W": {"for_each_molecule": 3.0, "mean_Å": 2.44}}, "heights_Å": [5.8, 6.1, 6.1], "spacing_Å": 5.3, "hidden_share": 0.53, "widest_opening_Å": 5.9, "charge_e": -0.66, "dipole_e_Å": 0.22, "work_function_eV": 4.77}, {"molecules": 4, "per_nm2": 2.7, "bonds_to_the_face": {"S–W": {"for_each_molecule": 3.0, "mean_Å": 2.44}}, "heights_Å": [5.5, 6.0, 6.0, 6.0], "spacing_Å": 5.0, "hidden_share": 0.71, "widest_opening_Å": 3.2, "charge_e": -0.68, "dipole_e_Å": 0.43, "work_function_eV": 4.52}, {"molecules": 5, "per_nm2": 3.4, "bonds_to_the_face": {"S–W": {"for_each_molecule": 3.0, "mean_Å": 2.45}}, "heights_Å": [5.4, 5.6, 5.8, 6.1, 6.3], "spacing_Å": 4.4, "hidden_share": 0.88, "widest_opening_Å": 1.7, "charge_e": -0.68, "dipole_e_Å": 0.43, "work_function_eV": 4.52}, {"molecules": 6, "per_nm2": 4.0, "bonds_to_the_face": {"S–W": {"for_each_molecule": 3.0, "mean_Å": 2.47}}, "heights_Å": [5.9, 5.9, 5.9, 6.1, 6.2, 6.3], "spacing_Å": 4.5, "hidden_share": 0.95, "widest_opening_Å": 0.9, "charge_e": -0.67, "dipole_e_Å": 0.15, "work_function_eV": 4.87}, {"molecules": 7, "per_nm2": 4.7, "bonds_to_the_face": {"S–W": {"for_each_molecule": 3.1, "mean_Å": 2.49}}, "heights_Å": [5.7, 6.1, 6.4, 6.5, 6.5, 6.9, 6.9], "spacing_Å": 3.8, "hidden_share": 0.98, "widest_opening_Å": 1.0, "charge_e": -0.67, "dipole_e_Å": 0.14, "work_function_eV": 4.88}, {"molecules": 8, "per_nm2": 5.4, "bonds_to_the_face": {"S–W": {"for_each_molecule": 3.0, "mean_Å": 2.45}}, "heights_Å": [6.1, 6.3, 6.4, 6.4, 6.5, 6.7, 6.8, 6.9], "spacing_Å": 3.7, "hidden_share": 0.99, "widest_opening_Å": 0.6, "charge_e": -0.66, "dipole_e_Å": 0.1, "work_function_eV": 4.93}, {"molecules": 9, "per_nm2": 6.1, "is": "the full layer", "bonds_to_the_face": {"S–W": {"for_each_molecule": 2.8, "mean_Å": 2.53}}, "heights_Å": [7.0, 7.0, 7.0, 7.0, 7.0, 7.1, 7.1, 7.1, 7.1], "spacing_Å": 3.7, "hidden_share": 1.0, "widest_opening_Å": 0.0, "charge_e": -0.6, "dipole_e_Å": -0.28, "work_function_eV": 5.39}, {"molecules": 10, "per_nm2": 6.7, "is": "one more than the full layer", "bonds_to_the_face": {"S–W": {"for_each_molecule": 2.7, "mean_Å": 2.55}}, "heights_Å": [6.8, 6.8, 6.8, 6.8, 6.9, 6.9, 7.1, 7.1, 7.2, 7.3], "spacing_Å": 3.5, "hidden_share": 1.0, "widest_opening_Å": 0.1, "charge_e": -0.57, "dipole_e_Å": -0.4, "work_function_eV": 5.53}]}, "full_layer": {"criterion": "By our own criterion the layer is full once further molecules would each gain over 2.0 eV less than the first, on average. That is, roughly and within bounds of our own, how much more weakly a molecule could bind and still be taken up and stay at 200 °C.", "molecules": 9, "per_nm2": 6.1, "count_by_each_method_among_the_listed_coverages": {"r²SCAN+rVV10": 9, "rev-vdW-DF2": 9, "optB88-vdW": 9, "RPBE": 7}}, "values": [{"quantity": "the energy of adding the first molecule", "eV": {"r²SCAN+rVV10": -2.66, "rev-vdW-DF2": -2.43, "optB88-vdW": -2.4, "RPBE": -1.63}, "agreement": "The slab's 3 methods with dispersion agree on the sign, and span 0.26 eV, or 10% of r²SCAN+rVV10's value. RPBE, without dispersion, has the same sign as r²SCAN+rVV10."}, {"quantity": "the mean energy of adding a molecule, up to the full layer", "eV": {"r²SCAN+rVV10": -2.48, "rev-vdW-DF2": -2.21, "optB88-vdW": -2.31, "RPBE": -0.81}, "agreement": "The slab's 3 methods with dispersion agree on the sign, and span 0.27 eV, or 11% of r²SCAN+rVV10's value. RPBE, without dispersion, has the same sign as r²SCAN+rVV10."}], "notes": ["On a 3×3 mesh of k-points, r²SCAN+rVV10 moves the first molecule's energy by -0.09 eV (4%).", "On a 3×3 mesh of k-points, r²SCAN+rVV10 moves the full layer's mean energy by -0.01 eV (0%).", "optB88-vdW's values are less sure, since the program warned of the cell with 7 molecules, the cell with 8 molecules, the cell with 9 molecules, the cell with 10 molecules and the layer with a hole (density in vacuum).", "rev-vdW-DF2's values are less sure, since the program warned of the cell with 7 molecules, the cell with 8 molecules, the cell with 9 molecules, the cell with 10 molecules and the layer with a hole (density in vacuum).", "RPBE's values are less sure, since the program warned of the cell with 7 molecules, the cell with 8 molecules, the cell with 9 molecules, the cell with 10 molecules and the layer with a hole (density in vacuum)."], "structure": {"about": "The full layer as r²SCAN+rVV10 relaxed it, in Å, without the hydrogens on carbon. The vacuum lies along +z.", "cell_in_the_plane": [[12.94, 0.0], [-5.99, 11.47]], "molecules": ["F 6.65 7.66 19.61; C 6.25 8.36 18.56; F 4.92 8.54 18.65; F 6.80 9.60 18.66; C 6.62 7.69 17.25; C 6.21 8.51 16.05; S 6.23 7.43 14.51", "F 2.31 7.73 19.68; C 1.50 7.79 18.63; F 0.65 6.73 18.71; F 0.73 8.89 18.76; C 2.25 7.80 17.32; C 1.39 7.73 16.08; S 2.56 7.96 14.64", "F 0.27 11.64 19.71; C -0.08 12.32 18.62; F -1.41 12.52 18.66; F 0.49 13.54 18.70; C 0.33 11.59 17.36; C 0.09 12.33 16.06; S 0.59 11.14 14.71", "F -3.98 11.54 19.66; C -4.42 12.28 18.65; F -5.75 12.42 18.80; F -3.89 13.51 18.78; C -4.09 11.65 17.32; C -4.58 12.44 16.12; S -4.44 11.37 14.58", "F 2.62 15.50 19.69; C 2.26 16.15 18.58; F 0.92 16.33 18.64; F 2.81 17.38 18.63; C 2.65 15.39 17.34; C 2.38 16.12 16.04; S 2.89 14.92 14.69", "F 4.31 3.86 19.61; C 3.93 4.54 18.54; F 2.59 4.73 18.63; F 4.48 5.78 18.61; C 4.29 3.84 17.25; C 3.92 4.64 16.03; S 3.90 3.55 14.49", "F 4.68 11.60 19.71; C 3.86 11.61 18.67; F 3.05 10.53 18.78; F 3.05 12.69 18.81; C 4.60 11.65 17.36; C 3.72 11.55 16.13; S 4.86 11.77 14.66", "F -1.92 7.69 19.59; C -2.38 8.45 18.60; F -3.71 8.60 18.78; F -1.84 9.69 18.76; C -2.07 7.89 17.23; C -2.56 8.85 16.17; S -2.19 8.40 14.41", "F 12.95 4.04 19.70; C 12.13 4.02 18.65; F 11.33 2.94 18.79; F 11.32 5.10 18.74; C 12.89 4.01 17.35; C 12.01 3.93 16.11; S 13.17 4.16 14.65"], "atoms_of_the_face_that_they_are_bonded_to": "W 2.33 3.82 12.65; W 2.14 6.55 12.65; W -0.56 8.17 12.62; W -0.73 10.93 12.69; W 5.03 2.17 12.64; W 4.84 4.91 12.63; W 4.66 7.64 12.66; W 1.98 9.27 12.67; W 7.72 0.53 12.67; W 7.55 3.25 12.67; W 7.32 5.99 12.65; W 4.46 10.37 12.66; W 10.27 1.61 12.67; W 10.03 4.38 12.70; W -3.11 7.03 12.66; W 7.17 8.74 12.63; W 0.04 -0.02 12.65; W -0.19 2.73 12.65; W -0.37 5.45 12.67; W -3.26 9.80 12.70; W 2.54 1.08 12.66"}, "notes_on_the_results": {"doubts": ["The program warned of the cell with 7 molecules (density in vacuum).", "The program warned of the cell with 9 molecules (density in vacuum).", "The program warned of the cell with 10 molecules (density in vacuum).", "The program warned of the layer with a hole (density in vacuum)."]}, "run_times": ["search for a layer's packing with the learned potential PET-MAD and D3(BJ), 10 runs (95 to 194 atoms): 264 to 653 s each on 32 vCPUs (AMD EPYC).", "r²SCAN+rVV10 relaxation, with the learned potential PET-MAD choosing the steps, 3 runs (84 to 172 atoms): 92 to 1,774 s each on 16 vCPUs (AMD EPYC, Intel Xeon).", "r²SCAN+rVV10 single point, with a search for lower electronic states, 15 runs (84 to 194 atoms): 862 to 4,327 s each on 16 vCPUs (AMD EPYC, Intel Xeon).", "anneals by molecular dynamics, and relaxations with a learned potential, and not DFT, 10 runs (95 to 194 atoms): 99 to 174 s each on one shared H100.", "r²SCAN+rVV10 start of a relaxation, with the learned potential PET-MAD choosing the steps, 50 runs (95 to 194 atoms): 159 to 1,469 s each on 16 vCPUs (AMD EPYC, Intel Xeon).", "r²SCAN+rVV10 relaxation of a molecule in the DFT code, with the learned potential PET-MAD choosing the steps, 2 runs (2 to 12 atoms): 24 to 67 s each on 8 vCPUs (AMD EPYC, Intel Xeon).", "r²SCAN+rVV10 single point of a molecule in the DFT code, with a search for lower electronic states, 2 runs (2 to 12 atoms): 29 to 92 s each on 8 vCPUs (AMD EPYC, Intel Xeon).", "search for a layer's weakest molecule with the learned potential PET-MAD and D3(BJ) (183 atoms): 96 s on 16 vCPUs (AMD EPYC).", "rev-vdW-DF2 single point, with a search for lower electronic states, 12 runs (84 to 194 atoms): 411 to 2,342 s each on 16 vCPUs (AMD EPYC, Intel Xeon).", "optB88-vdW single point, with a search for lower electronic states, 12 runs (84 to 194 atoms): 418 to 1,781 s each on 16 vCPUs (AMD EPYC, Intel Xeon).", "RPBE single point, with a search for lower electronic states, 12 runs (84 to 194 atoms): 454 to 1,799 s each on 16 vCPUs (AMD EPYC, Intel Xeon).", "rev-vdW-DF2 single point of a molecule in the DFT code, with a search for lower electronic states, 2 runs (2 to 12 atoms): 18 to 84 s each on 8 vCPUs (AMD EPYC, Intel Xeon).", "optB88-vdW single point of a molecule in the DFT code, with a search for lower electronic states, 2 runs (2 to 12 atoms): 18 to 73 s each on 8 vCPUs (AMD EPYC, Intel Xeon).", "RPBE single point of a molecule in the DFT code, with a search for lower electronic states, 2 runs (2 to 12 atoms): 11 to 12 s each on 8 vCPUs (AMD EPYC).", "r²SCAN+rVV10 single point, with a search for lower electronic states (183 atoms): 2,663 s on 32 vCPUs (Intel Xeon)."]}